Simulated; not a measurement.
{"formula": "TlNiRhCl6", "space_group": "P312", "property": "Bader charges", "method": {"name": "r²SCAN+U+rVV10 (U = 2.4 eV on Ni), with Bader's analysis of the density", "program": "our DFT code", "known_error": "In our tests on over 100 crystals, our DFT code's and VASP's mean charges of an element differed by 0.01 e in the median, and by about 0.3 e at most, in perchlorates, where our DFT code's match a calculation with all the electrons."}, "notes": ["A Bader charge is not an oxidation state: in a salt it's usually smaller, and in an alloy it also counts how the atoms share the space.", "Our own script averages the atoms' charges, and gives any maximum of the density on a bond between two like atoms of a non-metal or metalloid to those atoms.", "The values leave out spin–orbit coupling.", "The remaining notes are on the crystal's structure and ground state.", "In our tests on five chlorides and bromides, the gap in r²SCAN with a U was up to 1.5 eV too narrow.", "r²SCAN+U+rVV10 can choose the wrong magnetic order, or give one to a crystal that really has none."], "caution": "The crystal's structure or ground state is in some doubt; see the notes after the results.", "structure": {"cell": {"a": 6.12, "c": 7.11}, "sites": [["Tl", "1a", 0, 0, 0], ["Ni", "1d", "1/3", "2/3", 0.5], ["Rh", "1f", "2/3", "1/3", 0.5], ["Cl", "6l", 0.3647, 0.0073, 0.6882]], "relaxed_in": "r²SCAN+U+rVV10 (U = 2.4 eV on Ni)", "starting_structure": "a calculated one from the Alexandria database"}, "values": {"mean_charges_e": {"Tl": 0.8, "Ni": 1.17, "Rh": 1.03, "Cl": -0.5}, "mean_basin_volumes_Å3": {"Tl": 33.0, "Ni": 10.1, "Rh": 13.2, "Cl": 27.3}}, "ground_state": {"method": "r²SCAN+U+rVV10", "program": "our DFT code", "energy_above_hull_meV_per_atom": 44, "magnetic_order": "antiferromagnetic", "kind_of_order_is_decided_in_this_method": false}, "notes_on_the_results": {"notes": ["The basins leave out 5% of the cell, where the density is under 0.001 electrons per bohr³.", "The remaining notes are on the crystal's structure and ground state.", "The magnetic order is undecided, since the lowest states are too close to rank with confidence."]}, "run_times": {"this_property": ["Our DFT code, r²SCAN+U+rVV10 single point with Bader charges (18 atoms, 96 k-points, spin-polarised): 71 s on 16 vCPUs (Intel Xeon)."]}}